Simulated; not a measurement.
{"series": "Capture at the (+1/0) level of B_Si in 4H-SiC, alone and with a neighbouring defect", "what_changes": "the neighbour", "about": "These values are gathered from the members' own records, and the series may have further members that aren't given here. A pair of members is compared in the methods that have both. The methods disagree on it if two put it in opposite orders, each by more than any stated margin, and it's otherwise too close to tell if one is within that margin. Signs are counted likewise. A percentage is null where the mean size is within the margin. Agreement between methods doesn't show that they're right.", "quantities": [{"quantity": "the level above the valence band, in eV", "methods_and_checks": ["DFT, in supercells of 120 to 224 sites, with the screened hybrid HSE06, r²SCAN with 1/ε∞ of exact exchange (DD-r²SCAN), the middle-range hybrid HISS and plain r²SCAN. Each has its own band edges and its own curves, along the line between the two charges' minima. A small v is a vacancy. HSE06's levels passed their lab check, missing 55 measured ones, mostly in Si, Ge and GaN, by 0.13 eV on average (10% of the gap), while HISS's and r²SCAN's failed it. HSE06's differences within a host missed by 0.14 eV, nearly their own mean size, its only three in oxides were about 0.4 eV too shallow, and no gate oxide or silicon nitride was checked."], "members": [{"member": "B_Si–v_C", "note": "It lies on the hexagonal site of C and the quasi-cubic site of Si. Its own record has further notes.", "HSE06": 2.11, "HISS": 2.43, "r²SCAN": 1.69}, {"member": "B_Si–C_Si", "note": "It lies on the quasi-cubic site of Si and the quasi-cubic site of Si. Its own record has further notes. It's outside the gap in r²SCAN.", "HSE06": 0.36, "DD-r²SCAN": 0.36, "HISS": 0.51, "r²SCAN": -0.04}, {"member": "B_Si–C_i", "note": "It lies on the quasi-cubic site of Si.", "HSE06": 1.81, "DD-r²SCAN": 1.87, "HISS": 2.03, "r²SCAN": 1.41}, {"member": "B_Si–O_C", "note": "It lies on the hexagonal site of C and the quasi-cubic site of Si.", "HSE06": 2.86, "DD-r²SCAN": 3.0, "HISS": 3.3, "r²SCAN": 2.39}, {"member": "B_Si–O_i", "note": "It lies on the hexagonal site of Si. Its own record has further notes. The search for starts, in HSE06 or r²SCAN, met a state well under its own lowest B_Si–O_i(+1), at this charge or another, in which the host had rearranged further or another defect had formed. That state wasn't taken as a start.", "HSE06": 0.78, "DD-r²SCAN": 0.75, "HISS": 0.96, "r²SCAN": 0.28}, {"member": "B_Si–F_C", "note": "It lies on the hexagonal site of Si and the quasi-cubic site of C. +1 is never the stable charge. Its own record has further notes.", "HSE06": 1.77, "DD-r²SCAN": 1.95, "HISS": 2.17, "r²SCAN": 1.41}, {"member": "B_Si–Mg_Si", "note": "It lies on the quasi-cubic site of Si and the quasi-cubic site of Si. Its own record has further notes. It's outside the gap in r²SCAN.", "HSE06": 0.32, "HISS": 0.49}, {"member": "B_Si–S_C", "note": "It lies on the hexagonal site of C and the hexagonal site of Si. Its own record has further notes.", "HSE06": 3.05, "DD-r²SCAN": 3.17, "HISS": 3.49, "r²SCAN": 2.55}, {"member": "B_Si–Cl_C", "note": "It lies on the hexagonal site of C and the quasi-cubic site of Si.", "HSE06": 2.58, "DD-r²SCAN": 2.76, "HISS": 2.99, "r²SCAN": 2.16}]}, {"quantity": "the mean of the two charges' relaxation energies, in eV", "methods_and_checks": ["DFT, in supercells of 120 to 224 sites, with the screened hybrid HSE06, r²SCAN with 1/ε∞ of exact exchange (DD-r²SCAN), the middle-range hybrid HISS and plain r²SCAN. Each has its own band edges and its own curves, along the line between the two charges' minima. A small v is a vacancy. These missed their lab check: 20 in HSE06, mostly in GaN, were too large by 0.17 eV on average (53% of their mean), as an offset and not a factor, though changes within a host were good to 28%."], "members": [{"member": "B_Si–v_C", "note": "It lies on the hexagonal site of C and the quasi-cubic site of Si. Its own record has further notes.", "HSE06": 0.47, "DD-r²SCAN": 0.49, "HISS": 0.53, "r²SCAN": 0.45}, {"member": "B_Si–C_Si", "note": "It lies on the quasi-cubic site of Si and the quasi-cubic site of Si. Its own record has further notes.", "DD-r²SCAN": 0.83, "HISS": 1.33, "r²SCAN": 0.43}, {"member": "B_Si–C_i", "note": "It lies on the quasi-cubic site of Si.", "DD-r²SCAN": 0.38, "HISS": 0.41, "r²SCAN": 0.35}, {"member": "B_Si–O_C", "note": "It lies on the hexagonal site of C and the quasi-cubic site of Si.", "HSE06": 0.24, "DD-r²SCAN": 0.32, "HISS": 0.33, "r²SCAN": 0.24}, {"member": "B_Si–O_i", "note": "It lies on the hexagonal site of Si. Its own record has further notes.", "HSE06": 1.43, "HISS": 1.67, "r²SCAN": 1.19}, {"member": "B_Si–F_C", "note": "It lies on the hexagonal site of Si and the quasi-cubic site of C. +1 is never the stable charge. Its own record has further notes.", "HSE06": 1.04, "DD-r²SCAN": 1.08, "HISS": 1.19, "r²SCAN": 0.96}, {"member": "B_Si–Mg_Si", "note": "It lies on the quasi-cubic site of Si and the quasi-cubic site of Si. Its own record has further notes.", "HSE06": 1.33, "HISS": 1.56}, {"member": "B_Si–S_C", "note": "It lies on the hexagonal site of C and the hexagonal site of Si. Its own record has further notes. HSE06's, DD-r²SCAN's, HISS's and r²SCAN's rest on an extended curve.", "HSE06": 0.33, "DD-r²SCAN": 0.52, "HISS": 0.51, "r²SCAN": 0.36}, {"member": "B_Si–Cl_C", "note": "It lies on the hexagonal site of C and the quasi-cubic site of Si.", "HSE06": 0.42, "DD-r²SCAN": 0.47, "HISS": 0.52, "r²SCAN": 0.38}]}, {"quantity": "the classical barrier to capturing an electron, in eV, where the level is in the gap and the curves give one under 2.5", "methods_and_checks": ["DFT, in supercells of 120 to 224 sites, with the screened hybrid HSE06, r²SCAN with 1/ε∞ of exact exchange (DD-r²SCAN), the middle-range hybrid HISS and plain r²SCAN. Each has its own band edges and its own curves, along the line between the two charges' minima. A small v is a vacancy. These missed their lab check: half of 16 in HSE06 were 0.12 to 2.3 eV where the measured activation energy is under 0.09, so a high one doesn't show that the real capture is slow."], "members": [{"member": "B_Si–v_C", "note": "It lies on the hexagonal site of C and the quasi-cubic site of Si. Its own record has further notes. HSE06's and DD-r²SCAN's rest on an extended curve."}, {"member": "B_Si–C_Si", "note": "It lies on the quasi-cubic site of Si and the quasi-cubic site of Si. Its own record has further notes. HSE06's, DD-r²SCAN's and HISS's rest on an extended curve.", "HSE06": 0.08}, {"member": "B_Si–C_i", "note": "It lies on the quasi-cubic site of Si."}, {"member": "B_Si–O_C", "note": "It lies on the hexagonal site of C and the quasi-cubic site of Si. HSE06's, HISS's and r²SCAN's rest on an extended curve.", "HSE06": 0.01, "HISS": 0.02, "r²SCAN": 0.0}, {"member": "B_Si–O_i", "note": "It lies on the hexagonal site of Si. Its own record has further notes. HSE06's and HISS's rest on an extended curve.", "HSE06": 0.0, "HISS": 0.0}, {"member": "B_Si–F_C", "note": "It lies on the hexagonal site of Si and the quasi-cubic site of C. +1 is never the stable charge. Its own record has further notes. HSE06's is not found, as the level stops moving."}, {"member": "B_Si–Mg_Si", "note": "It lies on the quasi-cubic site of Si and the quasi-cubic site of Si. Its own record has further notes. HSE06's rests on an extended curve."}, {"member": "B_Si–S_C", "note": "It lies on the hexagonal site of C and the hexagonal site of Si. Its own record has further notes. HSE06's, DD-r²SCAN's, HISS's and r²SCAN's rest on an extended curve.", "HSE06": 0.02, "DD-r²SCAN": 0.0, "HISS": 0.01, "r²SCAN": 0.04}, {"member": "B_Si–Cl_C", "note": "It lies on the hexagonal site of C and the quasi-cubic site of Si.", "HSE06": 0.07, "HISS": 0.07, "r²SCAN": 0.03}]}, {"quantity": "the classical barrier to capturing a hole, in eV, where the level is in the gap and the curves give one under 2.5", "methods_and_checks": ["DFT, in supercells of 120 to 224 sites, with the screened hybrid HSE06, r²SCAN with 1/ε∞ of exact exchange (DD-r²SCAN), the middle-range hybrid HISS and plain r²SCAN. Each has its own band edges and its own curves, along the line between the two charges' minima. A small v is a vacancy. These missed their lab check: half of 16 in HSE06 were 0.12 to 2.3 eV where the measured activation energy is under 0.09, so a high one doesn't show that the real capture is slow."], "members": [{"member": "B_Si–v_C", "note": "It lies on the hexagonal site of C and the quasi-cubic site of Si. Its own record has further notes."}, {"member": "B_Si–C_Si", "note": "It lies on the quasi-cubic site of Si and the quasi-cubic site of Si. Its own record has further notes.", "HSE06": 0.02, "DD-r²SCAN": 0.01, "HISS": 0.01}, {"member": "B_Si–C_i", "note": "It lies on the quasi-cubic site of Si."}, {"member": "B_Si–O_C", "note": "It lies on the hexagonal site of C and the quasi-cubic site of Si. HSE06's is over 2.5. r²SCAN's rests on an extended curve."}, {"member": "B_Si–O_i", "note": "It lies on the hexagonal site of Si. Its own record has further notes.", "HSE06": 0.0, "DD-r²SCAN": 0.0, "HISS": 0.01, "r²SCAN": 0.08}, {"member": "B_Si–F_C", "note": "It lies on the hexagonal site of Si and the quasi-cubic site of C. +1 is never the stable charge. Its own record has further notes. HSE06's, DD-r²SCAN's and r²SCAN's rest on an extended curve.", "HSE06": 0.05, "r²SCAN": 0.01}, {"member": "B_Si–Mg_Si", "note": "It lies on the quasi-cubic site of Si and the quasi-cubic site of Si. Its own record has further notes. HISS's rests on an extended curve.", "HSE06": 0.06}, {"member": "B_Si–S_C", "note": "It lies on the hexagonal site of C and the hexagonal site of Si. Its own record has further notes. HSE06's rests on an extended curve."}, {"member": "B_Si–Cl_C", "note": "It lies on the hexagonal site of C and the quasi-cubic site of Si. HSE06's, DD-r²SCAN's, HISS's and r²SCAN's rest on an extended curve."}]}]}